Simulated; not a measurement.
{"formula": "MgSe", "space_group": "P6_3mc", "property": "doping limits", "method": {"name": "r²SCAN+rVV10 supercells of the charged native defects, at one k-point, corrected for their size, and set against HSE06's band edges", "program": "VASP 6.6.1, with our DFT code for the band edges and the permittivity, and pydefect 0.10.1 for the correction", "known_error": "Where two crystals' limits differed by 0.75 eV or more, the one with the lower value had reached the higher measured carrier density in 26 of 26 p-type pairs, mostly against three oxides, and 36 of 47 n-type ones, and in wide gaps the limits can be too hopeful by 0.7 eV or more."}, "notes": ["The limits are from vacancies of Mg and Se; interstitial Mg and Se; the antisites Se on Mg and Mg on Se. Net charges are in brackets, with any spin. With its electrons paired, each is taken at its usual charges, or, if it has none, at growing charges of both signs, up to one that is too great for it, and beyond 4 only as far as its ions' full charges lead. Unpaired electrons are tried where one of those states has a level for them. A listed state needn't be the defect's stable one anywhere in the gap, and at a high charge may include carriers that the host traps beside it. The supercell has 48 atoms, and its images lie 10.8 Å apart. There, at one mean-value k-point, away from Γ, VASP relaxed 41 defect structures with PBEsol, and then, with r²SCAN+rVV10, each defect's best at each charge that it held. A relaxation stops, often at its first step in the second functional, once it is predicted to gain under 4 meV more in the first or 8 meV in the second, and that gain is counted. One that runs out of steps may have up to 50 meV left. The size correction (after Kumagai and Oba) uses a static permittivity of 6.5 to 7.0 by axis.", "A limit is the Fermi level at which the first of these native defects costs nothing, and says nothing of whether a dopant dissolves or is shallow.", "The remaining notes are on the crystal's structure and ground state.", "A real form can lie above another if it is made at high pressure or temperature. DFT can also misrank two forms, as r²SCAN puts rutile above anatase, and hcp Co above bcc.", "The gap in r²SCAN+rVV10 is typically 20 to 30% too narrow, by our tests."], "structure": {"cell": {"a": 4.208, "c": 6.791}, "sites": [["Mg", "2b", "1/3", "2/3", 0], ["Se", "2b", "1/3", "2/3", 0.3787]], "relaxed_in": "r²SCAN+rVV10", "starting_structure": "a calculated one from the Materials Project"}, "values": {"host_band_gap_eV": 3.69, "p_type_limit_above_valence_band_eV": 0.33, "n_type_limit_below_conduction_band_eV": -0.61, "growth_for_these_limits": "the best for each doping"}, "ground_state": {"method": "r²SCAN+rVV10", "program": "our DFT code", "energy_above_hull_meV_per_atom": 19, "magnetic_order": "none"}, "notes_on_the_results": {"notes": ["Aligned by the mean electrostatic potential, HSE06's valence-band top lies 0.33 eV below r²SCAN+rVV10's, and its conduction-band bottom 0.03 eV above r²SCAN+rVV10's, whose gap is 3.32 eV with the supercell's settings. The chemical potentials are bounded by the crystal's competing phases, calculated in our DFT code with r²SCAN+rVV10 at 0 K. Any lower form of its own formula is ignored.", "p-type limit: 0.33 eV, counted from the valence-band top into the gap. With the Fermi level there, interstitial Mg (2+) costs nothing. This is in the growth that favours p-type doping most, with chemical potentials, counted from the elements at 0 K, of −2.81 eV for Mg and −0.10 eV for Se, in equilibrium with solid MgSe₂ from the Materials Project.", "In that growth, with the Fermi level at the valence-band top, the formation energies, in the order in which the donors would pin it, are −0.67 eV for interstitial Mg (2+), 0.33 eV for Se on Mg (2+), 0.42 eV for the Se vacancy (2+), 1.27 eV for Mg on Se (4+), 2.29 eV for Mg on Se (3+, spin 1/2), 0.90 eV for Se on Mg (+, spin 1/2), 3.42 eV for Mg on Se (2+), 2.38 eV for interstitial Mg (+, spin 1/2), 2.44 eV for the Se vacancy (+, spin 1/2) and 6.13 eV for Mg on Se (+, spin 1/2). Interstitial Mg (2+) has 6 Se at 2.71 to 2.89 Å and 3 Mg at 3.01 Å.", "n-type limit: −0.61 eV, counted from the conduction-band bottom into the gap, and so inside the band. Only with the Fermi level there would the Mg vacancy (2−) cost nothing. This is in the growth that favours n-type doping most, with chemical potentials, counted from the elements at 0 K, of 0.00 eV for Mg and −2.91 eV for Se, in equilibrium with elemental Mg.", "In that growth, with the Fermi level at the conduction-band bottom, the formation energies, in the order in which the acceptors would pin it, are 1.21 eV for the Mg vacancy (2−), 2.35 eV for interstitial Se (2−), 2.46 eV for the Se vacancy (2−), 5.11 eV for Se on Mg (4−), 6.65 eV for Mg on Se (4−), 1.71 eV for the Se vacancy (−, spin 1/2), 5.30 eV for Se on Mg (3−, spin 1/2), 5.32 eV for Mg on Se (3−, spin 1/2), 4.40 eV for Mg on Se (2−), 4.94 eV for Se on Mg (2−), 3.25 eV for the Mg vacancy (−, spin 1/2), 3.85 eV for Mg on Se (−, spin 1/2), 3.85 eV for interstitial Se (−, spin 1/2) and 6.26 eV for Se on Mg (−, spin 1/2). Where a defect costs more at a greater charge, by these energies it never takes that charge with the Fermi level in the gap. For a lower form of Mg on Se (4−) there is only a rough estimate from PBEsol, by which it would pin the Fermi level later. Around the Mg vacancy (2−), its 4 nearest Se (at first 2.57 Å away) move about 0.05 Å inwards.", "HSE06 often falls short in a gap this wide. DD-RSH-CAM, a hybrid whose exact exchange follows the crystal's screening in r²SCAN, puts the band edges 4.6 eV apart, by our DFT code and without spin–orbit coupling. With its edges in place of HSE06's, the same defects would give a p-type limit of 0.88 eV and an n-type limit of −0.20 eV. In our tests on four oxides and nitrides, published n-type limits lay within about 0.2 eV of DD-RSH-CAM's, and three p-type ones between the two hybrids'.", "Se on Mg (4+) and Se on Mg (3+) are left out, since each doesn't hold that charge here, and takes electrons from the valence band or from distant atoms. Whether a defect holds a charge was tested only in PBEsol or r²SCAN, so a state that is left out might be held with the Fermi level between r²SCAN's band edge and HSE06's. The p-type limit lies beyond r²SCAN's own band edge, so such a state could pin the Fermi level sooner.", "The remaining notes are on the crystal's structure and ground state.", "The crystal lies 19 meV per atom above another structure of this formula, a measured one (COD 9008673) in space group Fm-3m."]}, "run_times": {"this_property": ["Our DFT code, r²SCAN single point, 2 runs (4 atoms): 3 s (144 k-points) and 4 s (486 k-points) on 4 vCPUs (AMD EPYC).", "Our DFT code, r²SCAN single point with band energies, 3 runs (4 atoms): from 2 s (144 k-points, bands at 3 k-points) to 5 s (144 k-points, bands at 64 k-points) on 4 vCPUs (AMD EPYC), summing to 10 s.", "Our DFT code, HSE06 single point with band energies (4 atoms, 75 k-points, bands at 1 k-point): 11 s on 16 vCPUs (Intel Xeon).", "Our DFT code, r²SCAN DFPT Γ-point phonons, permittivity and Born charges with their ground state (4 atoms, 144 k-points, 144-point k-mesh for the field's response in a reduced basis): 48 s on 4 vCPUs (AMD EPYC).", "pydefect, finite-size charge corrections, 65 runs: 2 to 3 s each on 4 vCPUs, summing to 2.3 min.", "Our DFT code, r²SCAN DFPT permittivity and Born charges with their ground state (4 atoms, 144 k-points, 144-point k-mesh for the field's response in a reduced basis): 90 s on 4 vCPUs (Intel Xeon).", "Our DFT code, RPA@r²SCAN dielectric matrix at one q-point with its ground state (4 atoms, 2×2×2 k-mesh, 935 empty bands, 150 eV screening cutoff): 5 s on 16 vCPUs (AMD EPYC).", "Our DFT code, DD-RSH-CAM single point (4 atoms, 75 k-points): 6 s on 16 vCPUs (AMD EPYC).", "Our DFT code, DD-RSH-CAM's screened stand-in single point with band energies (4 atoms, 75 k-points, bands at 1 k-point): 8 s on 16 vCPUs (AMD EPYC).", "Its runs, timed or not, include those on the perfect crystal, and any on an element, but not those behind its hull of competing phases."]}}